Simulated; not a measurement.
{"formula": "MgHg2CdS4", "space_group": "I-42m", "property": "band gap", "method": {"name": "HSE06, without phonons or spin–orbit coupling, but for the values that name the coupling", "program": "dft", "known_error": "In our tests on 150 semiconductors to which it gave 1 to 4 eV, HSE06 missed the measured gap by 0.3 eV on average, and was up to about 1 eV too narrow in ionic ones."}, "notes": ["The change that spin–orbit coupling makes to the gap is from HSE06 made self-consistent with it."], "structure": {"cell": {"a": 5.838, "c": 11.557}, "sites": [["Mg", "2a", 0, 0, 0], ["Hg", "4d", 0, 0.5, 0.25], ["Cd", "2b", 0, 0, 0.5], ["S", "8i", 0.2431, 0.2431, 0.12]], "relaxed_in": "r²SCAN+rVV10", "starting_structure": "a calculated one from the Alexandria database"}, "values": {"band_gap_eV": 1.73, "gap_type": "direct", "valence_top_at": "Γ", "conduction_bottom_at": "Γ", "least_direct_gap_eV": 1.73, "band_gap_with_spin_orbit_eV": 1.72, "least_direct_gap_with_spin_orbit_eV": 1.72}, "ground_state": {"method": "r²SCAN+rVV10", "program": "dft", "energy_above_hull_meV_per_atom": 42, "band_gap_eV": 1.11, "band_gap_with_spin_orbit_eV": 1.1, "magnetic_order": "none"}, "run_times": {"this_property": ["HSE06 single point, 2 runs (8 atoms): 9 s (16 k-points) and 17 s (75 k-points) on 16 vCPUs (AMD EPYC).", "HSE06+SOC single point (8 atoms, 16 k-points): 28 s on 16 vCPUs (AMD EPYC).", "Together these used 14 vCPU-minutes."]}}